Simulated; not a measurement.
{"material": "amorphous Ti₄₂Bi₃₃Nb₂₅ oxide", "family": "optical oxide films and glasses", "design": {"base": "Ti", "second": "Bi", "second_percent": 33, "third": "Nb", "third_percent": 25, "fourth": null, "fourth_percent": 0}, "nominal_atomic_percent": {"Bi": 11.15, "Nb": 8.45, "O": 66.22, "Ti": 14.19}, "method": "One cell of this glass, which learned potentials quenched from the melt and DFT then relaxed. One cell's values scatter about the glass's. Springs kept the hot anions from pairing. So fast a quench leaves more disorder than a real glass has, and the composition may really crystallise or unmix. VASP then calculated the cells in r²SCAN+rVV10 at one k-point, without spin. A cell counts as relaxed if no force is over 0.15 eV/Å. A learned potential proposes how the ions follow a strain or a field, and directions in which it slides are pinned. That can leave one cell's modulus a fifth too high. The moduli are Voigt's averages, an upper bound. Neighbours are counted within 1.32 times the cation's usual distance to its three nearest anions, and their means are over the cations. The mean bond length averages each kind of bond's median. The formation energy is from the elements' crystals and molecules, whose runs had their own cutoff and k-meshes, with no correction. The electrons' responses are plain r²SCAN's. ε∞ and the Born charges are from our DFT code, by perturbation theory on a 3×3×3 mesh, and the ions' part of κ from its r²SCAN+rVV10 forces at one k-point. For the charges and the ions' part, our DFT code first relaxed each cell's atoms and volume again, in r²SCAN+rVV10. ε∞, the other values and any relaxed structure shown are of the cells as VASP had relaxed them. The spectrum is VASP's, of independent electrons on a 2×2×2 mesh, with the empty bands raised by HSE06's shift. Tauc's line is fitted where α is 30,000 to 200,000 per cm, and no gap is given where it ends well below the cells' lowest transitions. The index is at 633 nm, from our DFT code's ε∞, with that spectrum's dispersion.", "check_against_measurements": {"summary": "Against measurements on dense films and bulk glasses of oxides and oxynitrides, this method's mean error, and its root-mean-square error in a change, were: density 1% low and 5% (45 cases); Young's modulus 18% low and 21% (29 cases); index 1% high and 3% (34 cases); dielectric constant κ 3% low and 37% (76 cases); Tauc gap 13% low and 23% (31 cases, and 1 with no value). Over amorphous materials of all sorts, they were 1% high and 2% for 50 bond lengths, and 1% high and 13% for 53 coordination numbers. No formation energy or thermal conductivity was compared. Those cases had ε∞, the Born charges and the forces from VASP, so the index and κ with our DFT code's haven't been compared with measurements.", "properties": {"density": {"bar": "met", "least_change_taken_as_resolved": "12%"}, "Young's modulus": {"bar": "missed, with an error in a change of 21% (23% among films), against a bar of 11% and 64% for predicting no change", "least_change_taken_as_resolved": "26%"}, "refractive index": {"bar": "missed, with an error in a change of 4.1% among films, against a bar of 3.5% and 19% for predicting no change", "least_change_taken_as_resolved": "7%"}, "dielectric constant κ": {"bar": "missed, with an error in a change of 37% (45% among films), against a bar of 15% and 90% for predicting no change", "least_change_taken_as_resolved": "57%"}, "Tauc gap": {"bar": "missed, with an error in a change of 23%, against a bar of 9% and 39% for predicting no change", "least_change_taken_as_resolved": "26%"}, "mean bond length": {"bar": "missed, with an error in a change of 2.7% among films, against a bar of 2% and 22% for predicting no change", "least_change_taken_as_resolved": "4%"}, "mean coordination number": {"bar": "missed, with an error in a change of 13% (15% among films), against a bar of 10% and 69% for predicting no change", "least_change_taken_as_resolved": "17%"}}}, "atoms_in_the_cell": {"Bi": 11, "Nb": 9, "O": 67, "Ti": 14}, "density_g_per_cm3": 5.979, "youngs_modulus_gpa": 101.978, "mean_coordination": 5.824, "mean_bond_length_angstrom": 2.077, "formation_energy_ev_per_atom": -2.662, "static_dielectric_constant": 36.144, "refractive_index": 2.421, "tauc_gap_ev": 3.606, "bulk_modulus_gpa": 86.227, "shear_modulus_gpa": 39.135, "electronic_dielectric_constant": 5.497, "hse06_gap_between_levels_at_gamma_ev": 3.595, "failures": [], "structure_from_the_learned_potential": {"cubic_cell_side_angstrom": 11.071, "positions_angstrom": {"Bi": [[5.447, 9.696, 8.523], [0.794, 3.073, 8.033], [2.595, 6.268, 1.19], [9.05, 1.43, 9.514], [2.301, 4.578, 4.605], [2.031, 8.54, 4.216], [0.615, 3.384, 0.913], [10.621, 6.114, 9.694], [6.294, 6.498, 10.172], [7.578, 3.072, 6.622], [9.651, 0.312, 2.895]], "Nb": [[5.032, 7.121, 3.48], [8.728, 3.365, 3.283], [5.555, 3.844, 2.105], [4.013, 9.242, 0.476], [8.864, 9.102, 0.488], [2.337, 7.626, 7.669], [4.094, 2.329, 7.545], [4.758, 10.631, 4.934], [10.155, 0.846, 6.22]], "O": [[7.923, 10.317, 1.567], [3.261, 0.397, 3.457], [2.283, 7.931, 10.881], [5.472, 5.746, 2.219], [10.835, 5.518, 0.712], [10.57, 0.427, 8.264], [10.182, 9.957, 6.466], [4.225, 8.848, 4.183], [5.242, 10.248, 1.329], [1.753, 4.138, 10.144], [2.75, 3.736, 7.478], [8.469, 6.24, 9.232], [0.295, 0.129, 4.447], [0.513, 5.249, 3.587], [9.054, 4.215, 5.037], [9.135, 7.734, 2.043], [7.359, 3.125, 8.889], [9.159, 10.265, 10.039], [0.798, 8.637, 8.031], [3.633, 3.817, 2.45], [6.724, 3.66, 3.545], [3.717, 8.877, 7.727], [5.944, 0.128, 3.728], [0.931, 1.628, 6.356], [10.576, 9.885, 1.362], [9.201, 1.657, 4.774], [4.008, 5.728, 10.605], [5.208, 3.755, 6.784], [9.579, 2.503, 7.361], [8.683, 8.756, 7.962], [3.033, 6.547, 3.552], [7.827, 1.746, 2.347], [3.947, 6.057, 7.785], [2.334, 1.645, 0.738], [9.943, 6.964, 4.25], [0.651, 4.443, 6.082], [3.823, 10.575, 9.985], [5.035, 1.872, 1.962], [4.464, 3.432, 9.368], [8.99, 4.918, 2.43], [0.892, 10.366, 10.027], [6.637, 1.126, 10.957], [1.716, 6.216, 8.758], [9.907, 6.244, 6.957], [4.012, 1.251, 5.961], [2.483, 1.489, 8.758], [10.253, 2.525, 2.475], [1.952, 7.219, 5.893], [6.671, 7.949, 3.285], [8.671, 9.786, 4.359], [8.2, 0.352, 6.845], [5.212, 6.236, 5.146], [7.881, 7.8, 5.72], [0.792, 7.631, 1.967], [7.334, 5.212, 6.9], [10.639, 2.471, 10.431], [10.493, 8.154, 10.374], [1.972, 2.455, 3.791], [4.096, 7.786, 1.712], [7.498, 8.082, 10.937], [2.354, 10.139, 1.05], [6.28, 7.176, 8.01], [6.249, 3.766, 0.386], [5.996, 9.982, 6.2], [2.621, 10.267, 5.532], [5.02, 8.294, 10.185], [5.403, 1.303, 8.448]], "Ti": [[3.164, 4.881, 9.278], [2.297, 0.46, 10.26], [1.904, 0.802, 4.9], [6.507, 0.595, 1.692], [6.023, 2.554, 9.925], [10.379, 5.441, 5.385], [10.416, 9.669, 8.575], [0.927, 9.097, 0.433], [10.492, 6.443, 2.385], [5.474, 5.703, 6.853], [8.265, 9.67, 6.329], [8.222, 6.839, 7.515], [8.401, 8.055, 3.932], [3.179, 1.878, 2.387]]}}, "structure_relaxed_by_dft": {"cubic_cell_side_angstrom": 11.064, "positions_angstrom": {"Bi": [[5.433, 9.756, 8.556], [0.759, 3.07, 8.04], [2.615, 6.242, 1.186], [9.02, 1.416, 9.469], [2.311, 4.565, 4.626], [2.035, 8.516, 4.158], [0.608, 3.381, 0.914], [10.647, 6.108, 9.683], [6.274, 6.481, 10.202], [7.598, 3.038, 6.581], [9.642, 0.313, 2.902]], "Nb": [[5.046, 7.106, 3.479], [8.72, 3.376, 3.28], [5.539, 3.828, 2.096], [4.002, 9.235, 0.489], [8.871, 9.088, 0.485], [2.353, 7.633, 7.634], [4.063, 2.327, 7.534], [4.761, 10.617, 4.938], [10.169, 0.814, 6.207]], "O": [[7.941, 10.332, 1.559], [3.277, 0.38, 3.455], [2.289, 7.935, 10.888], [5.404, 5.733, 2.176], [10.893, 5.537, 0.728], [10.605, 0.441, 8.248], [10.158, 9.928, 6.469], [4.264, 8.821, 4.203], [5.261, 10.231, 1.319], [1.776, 4.156, 10.149], [2.74, 3.746, 7.462], [8.468, 6.23, 9.259], [0.282, 0.119, 4.49], [0.512, 5.246, 3.61], [9.052, 4.238, 5.035], [9.166, 7.741, 2.046], [7.341, 3.081, 8.862], [9.169, 10.25, 10.022], [0.795, 8.627, 8.05], [3.618, 3.799, 2.478], [6.716, 3.682, 3.538], [3.699, 8.918, 7.705], [5.931, 0.119, 3.713], [0.947, 1.615, 6.361], [10.595, 9.88, 1.383], [9.185, 1.659, 4.791], [4.008, 5.748, 10.558], [5.198, 3.739, 6.75], [9.598, 2.516, 7.349], [8.638, 8.749, 7.959], [3.035, 6.526, 3.572], [7.805, 1.754, 2.352], [3.906, 6.086, 7.7], [2.309, 1.66, 0.733], [9.961, 6.984, 4.256], [0.634, 4.431, 6.104], [3.826, 10.593, 9.991], [5.019, 1.867, 1.938], [4.48, 3.464, 9.31], [8.993, 4.924, 2.416], [0.895, 10.373, 10.026], [6.624, 1.118, 10.942], [1.711, 6.234, 8.75], [9.901, 6.256, 6.972], [4.01, 1.25, 5.944], [2.487, 1.5, 8.743], [10.234, 2.512, 2.458], [1.889, 7.231, 5.876], [6.7, 7.898, 3.25], [8.631, 9.79, 4.382], [8.219, 0.366, 6.898], [5.255, 6.191, 5.121], [7.865, 7.787, 5.724], [0.836, 7.624, 1.995], [7.344, 5.188, 6.897], [10.606, 2.51, 10.4], [10.499, 8.147, 10.381], [1.968, 2.431, 3.796], [4.074, 7.809, 1.753], [7.48, 8.101, 10.955], [2.356, 10.16, 1.045], [6.263, 7.101, 8.028], [6.219, 3.762, 0.367], [6.036, 10.002, 6.211], [2.643, 10.253, 5.511], [4.999, 8.292, 10.185], [5.361, 1.269, 8.449]], "Ti": [[3.145, 4.902, 9.227], [2.291, 0.477, 10.253], [1.913, 0.793, 4.912], [6.507, 0.585, 1.676], [6.001, 2.546, 9.903], [10.378, 5.455, 5.399], [10.409, 9.66, 8.546], [0.927, 9.106, 0.428], [10.505, 6.455, 2.397], [5.474, 5.653, 6.838], [8.196, 9.665, 6.342], [8.203, 6.81, 7.547], [8.403, 8.05, 3.959], [3.175, 1.857, 2.389]]}}, "run_times": ["r²SCAN response to a field in our DFT code, 8 runs (101 to 103 atoms): 33 to 51 s each on one H100.", "r²SCAN+rVV10 relaxation in our DFT code, 4 runs (101 to 103 atoms): 62 to 433 s each on 8 vCPUs (AMD EPYC, Intel Xeon).", "r²SCAN+rVV10 force constants in our DFT code, along moves proposed by the learned potential PET-MAD-S 1.6, 4 runs (101 to 103 atoms): 146 to 208 s each on 8 vCPUs (AMD EPYC)."]}